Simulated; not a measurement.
{"formula": "RaCe2VO5", "space_group": "Immm", "property": "band gap", "method": {"name": "HSE06, without phonons or spin–orbit coupling", "program": "dft", "known_error": "In our tests on 44 magnetic insulators of 3d metals, HSE06 missed the measured gap, mostly an edge of absorption, by 0.7 eV on average, and was usually too wide."}, "notes": ["Whether the gap is direct is judged in the zone of the magnetic cell, which is twice as large as the crystal's primitive cell and folds its bands.", "HSE06 can hold up moments and open a false gap in a compound that is really a metal, as many with one d electron or a mixed valence are.", "Spin–orbit coupling, which is left out, splits a partly filled f shell, and may change this gap markedly.", "The remaining notes are on the crystal's structure and ground state.", "Nearly all the compounds of Ra from which the hull is built are copies of like elements' compounds, so a missing competing phase is likelier than usual.", "r²SCAN+U can choose the wrong magnetic order, or give one to a crystal that really has none."], "caution": "The crystal's structure or ground state is in some doubt; see the notes after the results.", "values": {"band_gap_eV": 1.25, "gap_type": "indirect", "least_direct_gap_eV": 1.29, "band_gap_with_spin_orbit_eV": null, "sizes_of_the_largest_moments_within_atomic_spheres_μB": {"V": 1.98, "Ce": 0.92}}, "structure": {"cell": {"a": 3.994, "b": 6.021, "c": 11.66}, "sites": [["Ra", "2a", 0, 0, 0], ["Ce", "4j", 0.5, 0, 0.2955], ["V", "2c", 0.5, 0.5, 0], ["O", "2d", 0.5, 0, 0.5], ["O", "8l", 0, 0.2353, 0.356]], "relaxed_in": "r²SCAN+U (U = 1 eV on Ce and 1 eV on V)", "starting_structure": "a guess, made by putting other elements into another crystal's structure, with its cell estimated from like compounds, by learned potentials and a fit to DFT's volumes"}, "ground_state": {"method": "r²SCAN+U", "program": "dft", "energy_above_hull_meV_per_atom": 9, "band_gap_eV": 0.47, "band_gap_with_spin_orbit_eV": 0.46, "magnetic_order": "antiferromagnetic"}, "notes_on_the_results": {"notes": ["HSE06 with spin–orbit coupling isn't set up here for magnets. The change that the coupling makes in r²SCAN+U would leave a gap of 1.24 eV, but what it does to this partly filled shell there needn't hold in HSE06.", "The remaining notes are on the crystal's structure and ground state.", "The lowest calculated mixture of competing phases rests on the fitted energy of V, with which that metal's compounds are usually off by 0.1 eV for each of its atoms, and seldom by over 0.3. Alloys and other metal-rich compounds of V are left out in r²SCAN+U, and one of them might lower the mixture."]}, "run_times": {"this_property": ["HSE06 single point with band energies (18 atoms, 30 k-points, bands at 4 k-points, spin-polarised): 9.1 min on 32 vCPUs (Intel Xeon)."]}}